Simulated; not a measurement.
{"material": "amorphous La₀.₈Mg₀.₂O₁.₀₂N₀.₂₅ on GaN", "family": "amorphous insulators on GaN and silicon carbide", "design": {"channel": "GaN", "host": "La", "guest": "Mg", "share": 0.2, "nitrogen": 0.2}, "what": "one periodic stack of amorphous La₀.₈Mg₀.₂O₁.₀₂N₀.₂₅ and GaN(0001), with two interfaces", "formula": "Ga120La36Mg9H18N134O51", "method": "Quenched from the melt with the learned potential PET-MAD, and partly relaxed in r²SCAN with the channel's inner planes held. The barriers use this stack's line-up, HSE06 edges for the channel, and dielectric-dependent PBE0 edges for the vibrating glass. The channel is two mirrored halves, whose backs are capped with hydrogen and face each other across a gap.", "check_against_measurements": {"summary": "Barriers for holes were compared with 18 photoemission values from three groups, mostly of simple oxides on GaN. A change of insulator within one group's values was 0.63 eV off, against 1.03 eV for predicting no change, but among the metal oxides alone it was hardly better than predicting no change. Barriers for electrons failed the same check (1.6 eV off, no better than no change), and oxynitrides, the interface's own dipole and the other properties are unchecked.", "properties": {"barrier for holes": {"bar": "missed, with an error in a change of 0.63 eV, where 0.5 was allowed and predicting no change gives 1.03", "least_change_taken_as_resolved": "0.65 eV"}}, "failed": {"barrier for electrons": "an error in a change of 1.63 eV, against a bar of 0.50 and 1.60 for predicting no change"}}, "known_limit": "Against 12 measured cases on GaN and SiC, ten of this method's conduction edges were within about 0.8 eV, as often high as low. MgO's was about 3 eV too low, and that of an oxide of Al and Ti 1.5 eV too high. So a change in the barrier for electrons between insulators was no better than predicting none.", "caveats": ["By our own rule, a cell is partly crystallised if its cations' strongest Bragg peak is over half a perfect crystal's. Glassy ones have 0.15 to 0.4 of it, and some lie between.", "The hybrid's gaps of these glasses can miss those of real films by about 2 eV either way. Silica's is 9.9 eV against a measured 8.9 (Afanas'ev and Stesmans, 2000), and MgO's barriers on GaN are 2.3 eV for holes and 0.1 for electrons, against a measured 1.2 and 2.8 (Supardan and colleagues, 2019)."], "against_photoemission": "This very pair wasn't compared. In the check's La₂O₃ on GaN, the barrier for holes is 0.97 eV below one group's measured value. Nitrogen moves the valence edge, and this design may miss by another amount.", "quench_ps": 13.8, "partly_crystallised": false, "strongest_bragg_peak_of_the_cations": 0.283, "barriers_ev": {"electrons": 1.36, "holes": -1.061}, "r2scan_gap_at_one_k_point_ev": 1.062, "largest_force_left_ev_angstrom": 0.124, "structure_from_learned_potential": {"lattice_angstrom": [[9.567, 5.524, 0.0], [-9.567, 5.524, 0.0], [0.0, 0.0, 49.029]], "sites_fractional": [["Ga", 0.0056, 0.4998, 0.5763], ["Ga", 0.1908, 0.8331, 0.5719], ["Ga", 0.0127, 0.0028, 0.5643], ["Ga", 0.1789, 0.34, 0.573], ["Ga", 0.3357, 0.6846, 0.5707], ["Ga", 0.3464, 0.1664, 0.5747], ["Ga", 0.5043, 0.5173, 0.5767], ["Ga", 0.67, 0.8328, 0.5602], ["Ga", 0.481, 0.985, 0.5735], ["Ga", 0.6673, 0.3447, 0.5753], ["Ga", 0.8439, 0.6709, 0.572], ["Ga", 0.828, 0.1576, 0.5736], ["N", 0.1603, 0.659, 0.5573], ["N", 0.3353, 0.0044, 0.5565], ["N", 0.1781, 0.172, 0.5598], ["N", 0.3377, 0.5127, 0.5599], ["N", 0.5082, 0.8393, 0.5563], ["N", 0.5027, 0.3463, 0.5612], ["N", 0.6756, 0.6682, 0.5582], ["N", 0.8417, 0.0005, 0.558], ["N", 0.6595, 0.1637, 0.5631], ["N", 0.8387, 0.5007, 0.5605], ["N", 0.0153, 0.8359, 0.5599], ["N", 0.9995, 0.3266, 0.5617], ["Ga", 0.1644, 0.6647, 0.5186], ["Ga", 0.3331, 0.001, 0.5182], ["Ga", 0.1719, 0.1707, 0.5189], ["Ga", 0.3347, 0.5021, 0.52], ["Ga", 0.4973, 0.834, 0.5169], ["Ga", 0.5006, 0.3352, 0.5209], ["Ga", 0.6666, 0.6616, 0.5181], ["Ga", 0.8359, 0.0035, 0.5169], ["Ga", 0.6643, 0.1665, 0.5209], ["Ga", 0.8345, 0.4986, 0.5203], ["Ga", 0.0022, 0.831, 0.5187], ["Ga", 0.0008, 0.334, 0.5207], ["N", 0.0, 0.5, 0.5062], ["N", 0.1667, 0.8333, 0.5062], ["N", 0.0, 0.0, 0.5062], ["N", 0.1667, 0.3333, 0.5062], ["N", 0.3333, 0.6667, 0.5062], ["N", 0.3333, 0.1667, 0.5062], ["N", 0.5, 0.5, 0.5062], ["N", 0.6667, 0.8333, 0.5062], ["N", 0.5, 0.0, 0.5062], ["N", 0.6667, 0.3333, 0.5062], ["N", 0.8333, 0.6667, 0.5062], ["N", 0.8333, 0.1667, 0.5062], ["Ga", 0.0, 0.5, 0.4663], ["Ga", 0.1667, 0.8333, 0.4663], ["Ga", 0.0, 0.0, 0.4663], ["Ga", 0.1667, 0.3333, 0.4663], ["Ga", 0.3333, 0.6667, 0.4663], ["Ga", 0.3333, 0.1667, 0.4663], ["Ga", 0.5, 0.5, 0.4663], ["Ga", 0.6667, 0.8333, 0.4663], ["Ga", 0.5, 0.0, 0.4663], ["Ga", 0.6667, 0.3333, 0.4663], ["Ga", 0.8333, 0.6667, 0.4663], ["Ga", 0.8333, 0.1667, 0.4663], ["N", 0.1667, 0.6667, 0.4533], ["N", 0.3333, 1.0, 0.4533], ["N", 0.1667, 0.1667, 0.4533], ["N", 0.3333, 0.5, 0.4533], ["N", 0.5, 0.8333, 0.4533], ["N", 0.5, 0.3333, 0.4533], ["N", 0.6667, 0.6667, 0.4533], ["N", 0.8333, 1.0, 0.4533], ["N", 0.6667, 0.1667, 0.4533], ["N", 0.8333, 0.5, 0.4533], ["N", 0.0, 0.8333, 0.4533], ["N", 1.0, 0.3333, 0.4533], ["Ga", 0.1667, 0.6667, 0.4134], ["Ga", 0.3333, 1.0, 0.4134], ["Ga", 0.1667, 0.1667, 0.4134], ["Ga", 0.3333, 0.5, 0.4134], ["Ga", 0.5, 0.8333, 0.4134], ["Ga", 0.5, 0.3333, 0.4134], ["Ga", 0.6667, 0.6667, 0.4134], ["Ga", 0.8333, 1.0, 0.4134], ["Ga", 0.6667, 0.1667, 0.4134], ["Ga", 0.8333, 0.5, 0.4134], ["Ga", 0.0, 0.8333, 0.4134], ["Ga", 1.0, 0.3333, 0.4134], ["N", 0.0, 0.5, 0.4003], ["N", 0.1667, 0.8333, 0.4003], ["N", 0.0, 0.0, 0.4003], ["N", 0.1667, 0.3333, 0.4003], ["N", 0.3333, 0.6667, 0.4003], ["N", 0.3333, 0.1667, 0.4003], ["N", 0.5, 0.5, 0.4003], ["N", 0.6667, 0.8333, 0.4003], ["N", 0.5, 0.0, 0.4003], ["N", 0.6667, 0.3333, 0.4003], ["N", 0.8333, 0.6667, 0.4003], ["N", 0.8333, 0.1667, 0.4003], ["Ga", 0.0, 0.5, 0.3604], ["Ga", 0.1667, 0.8333, 0.3604], ["Ga", 0.0, 0.0, 0.3604], ["Ga", 0.1667, 0.3333, 0.3604], ["Ga", 0.3333, 0.6667, 0.3604], ["Ga", 0.3333, 0.1667, 0.3604], ["Ga", 0.5, 0.5, 0.3604], ["Ga", 0.6667, 0.8333, 0.3604], ["Ga", 0.5, 0.0, 0.3604], ["Ga", 0.6667, 0.3333, 0.3604], ["Ga", 0.8333, 0.6667, 0.3604], ["Ga", 0.8333, 0.1667, 0.3604], ["N", 0.1667, 0.6667, 0.3473], ["N", 0.3333, 1.0, 0.3473], ["N", 0.1667, 0.1667, 0.3473], ["N", 0.3333, 0.5, 0.3473], ["N", 0.5, 0.8333, 0.3473], ["N", 0.5, 0.3333, 0.3473], ["N", 0.6667, 0.6667, 0.3473], ["N", 0.8333, 1.0, 0.3473], ["N", 0.6667, 0.1667, 0.3473], ["N", 0.8333, 0.5, 0.3473], ["N", 0.0, 0.8333, 0.3473], ["N", 1.0, 0.3333, 0.3473], ["H", 0.3333, 1.0, 0.3265], ["H", 0.1667, 0.1667, 0.3265], ["H", 0.3333, 0.5, 0.3265], ["H", 0.5, 0.8333, 0.3265], ["H", 0.6667, 0.6667, 0.3265], ["H", 0.6667, 0.1667, 0.3265], ["H", 0.8333, 0.5, 0.3265], ["H", 0.0, 0.8333, 0.3265], ["H", 1.0, 0.3333, 0.3265], ["Ga", 0.9902, 0.4776, 0.9985], ["Ga", 0.1677, 0.8305, 0.0058], ["Ga", 0.9958, 0.9981, 0.9979], ["Ga", 0.1633, 0.3289, 0.0102], ["Ga", 0.3385, 0.6494, 0.9995], ["Ga", 0.334, 0.1736, 0.9974], ["Ga", 0.4865, 0.5127, 0.997], ["Ga", 0.6685, 0.8429, 0.9986], ["Ga", 0.4931, 0.9879, 0.9999], ["Ga", 0.6595, 0.3373, 0.9977], ["Ga", 0.8386, 0.6643, 0.9976], ["Ga", 0.8428, 0.1909, 0.9999], ["N", 0.165, 0.6573, 0.0088], ["N", 0.3322, 0.0032, 0.0126], ["N", 0.1639, 0.1603, 0.0127], ["N", 0.3276, 0.492, 0.018], ["N", 0.4965, 0.8254, 0.0137], ["N", 0.4958, 0.3433, 0.0109], ["N", 0.6701, 0.6712, 0.0099], ["N", 0.8354, 0.0114, 0.0114], ["N", 0.6602, 0.1657, 0.011], ["N", 0.8329, 0.4965, 0.012], ["N", 0.0004, 0.8336, 0.0127], ["N", 0.0026, 0.334, 0.0187], ["Ga", 0.1665, 0.6628, 0.0527], ["Ga", 0.3352, 0.0025, 0.0533], ["Ga", 0.1666, 0.1631, 0.0536], ["Ga", 0.3351, 0.5009, 0.056], ["Ga", 0.5004, 0.8326, 0.0531], ["Ga", 0.4998, 0.3357, 0.0516], ["Ga", 0.6669, 0.667, 0.0514], ["Ga", 0.8335, 0.002, 0.0521], ["Ga", 0.666, 0.1671, 0.052], ["Ga", 0.8327, 0.4994, 0.0522], ["Ga", 0.9979, 0.833, 0.0532], ["Ga", 0.9986, 0.3331, 0.0566], ["N", 0.0, 0.5, 0.066], ["N", 0.1667, 0.8333, 0.066], ["N", 0.0, 0.0, 0.066], ["N", 0.1667, 0.3333, 0.066], ["N", 0.3333, 0.6667, 0.066], ["N", 0.3333, 0.1667, 0.066], ["N", 0.5, 0.5, 0.066], ["N", 0.6667, 0.8333, 0.066], ["N", 0.5, 0.0, 0.066], ["N", 0.6667, 0.3333, 0.066], ["N", 0.8333, 0.6667, 0.066], ["N", 0.8333, 0.1667, 0.066], ["Ga", 0.0, 0.5, 0.1059], ["Ga", 0.1667, 0.8333, 0.1059], ["Ga", 0.0, 0.0, 0.1059], ["Ga", 0.1667, 0.3333, 0.1059], ["Ga", 0.3333, 0.6667, 0.1059], ["Ga", 0.3333, 0.1667, 0.1059], ["Ga", 0.5, 0.5, 0.1059], ["Ga", 0.6667, 0.8333, 0.1059], ["Ga", 0.5, 0.0, 0.1059], ["Ga", 0.6667, 0.3333, 0.1059], ["Ga", 0.8333, 0.6667, 0.1059], ["Ga", 0.8333, 0.1667, 0.1059], ["N", 0.1667, 0.6667, 0.119], ["N", 0.3333, 1.0, 0.119], ["N", 0.1667, 0.1667, 0.119], ["N", 0.3333, 0.5, 0.119], ["N", 0.5, 0.8333, 0.119], ["N", 0.5, 0.3333, 0.119], ["N", 0.6667, 0.6667, 0.119], ["N", 0.8333, 1.0, 0.119], ["N", 0.6667, 0.1667, 0.119], ["N", 0.8333, 0.5, 0.119], ["N", 0.0, 0.8333, 0.119], ["N", 1.0, 0.3333, 0.119], ["Ga", 0.1667, 0.6667, 0.1589], ["Ga", 0.3333, 1.0, 0.1589], ["Ga", 0.1667, 0.1667, 0.1589], ["Ga", 0.3333, 0.5, 0.1589], ["Ga", 0.5, 0.8333, 0.1589], ["Ga", 0.5, 0.3333, 0.1589], ["Ga", 0.6667, 0.6667, 0.1589], ["Ga", 0.8333, 1.0, 0.1589], ["Ga", 0.6667, 0.1667, 0.1589], ["Ga", 0.8333, 0.5, 0.1589], ["Ga", 0.0, 0.8333, 0.1589], ["Ga", 1.0, 0.3333, 0.1589], ["N", 0.0, 0.5, 0.172], ["N", 0.1667, 0.8333, 0.172], ["N", 0.0, 0.0, 0.172], ["N", 0.1667, 0.3333, 0.172], ["N", 0.3333, 0.6667, 0.172], ["N", 0.3333, 0.1667, 0.172], ["N", 0.5, 0.5, 0.172], ["N", 0.6667, 0.8333, 0.172], ["N", 0.5, 0.0, 0.172], ["N", 0.6667, 0.3333, 0.172], ["N", 0.8333, 0.6667, 0.172], ["N", 0.8333, 0.1667, 0.172], ["Ga", 0.0, 0.5, 0.2119], ["Ga", 0.1667, 0.8333, 0.2119], ["Ga", 0.0, 0.0, 0.2119], ["Ga", 0.1667, 0.3333, 0.2119], ["Ga", 0.3333, 0.6667, 0.2119], ["Ga", 0.3333, 0.1667, 0.2119], ["Ga", 0.5, 0.5, 0.2119], ["Ga", 0.6667, 0.8333, 0.2119], ["Ga", 0.5, 0.0, 0.2119], ["Ga", 0.6667, 0.3333, 0.2119], ["Ga", 0.8333, 0.6667, 0.2119], ["Ga", 0.8333, 0.1667, 0.2119], ["N", 0.1667, 0.6667, 0.2249], ["N", 0.3333, 1.0, 0.2249], ["N", 0.1667, 0.1667, 0.2249], ["N", 0.3333, 0.5, 0.2249], ["N", 0.5, 0.8333, 0.2249], ["N", 0.5, 0.3333, 0.2249], ["N", 0.6667, 0.6667, 0.2249], ["N", 0.8333, 1.0, 0.2249], ["N", 0.6667, 0.1667, 0.2249], ["N", 0.8333, 0.5, 0.2249], ["N", 0.0, 0.8333, 0.2249], ["N", 1.0, 0.3333, 0.2249], ["H", 0.3333, 1.0, 0.2458], ["H", 0.1667, 0.1667, 0.2458], ["H", 0.3333, 0.5, 0.2458], ["H", 0.5, 0.8333, 0.2458], ["H", 0.6667, 0.6667, 0.2458], ["H", 0.6667, 0.1667, 0.2458], ["H", 0.8333, 0.5, 0.2458], ["H", 0.0, 0.8333, 0.2458], ["H", 1.0, 0.3333, 0.2458], ["O", 0.8196, 0.4092, 0.7881], ["O", 0.1279, 0.2224, 0.9207], ["O", 0.8173, 0.7902, 0.6619], ["La", 0.2698, 0.9463, 0.6429], ["O", 0.8541, 0.8144, 0.8444], ["O", 0.856, 0.7091, 0.6087], ["O", 0.0558, 0.6357, 0.7572], ["N", 0.9352, 0.3334, 0.9681], ["N", 0.3824, 0.1376, 0.611], ["O", 0.6491, 0.3409, 0.9602], ["La", 0.641, 0.6596, 0.6922], ["La", 0.9389, 0.1896, 0.8076], ["O", 0.4165, 0.3788, 0.7978], ["O", 0.0551, 0.7571, 0.6674], ["La", 0.8889, 0.9179, 0.7532], ["Mg", 0.4593, 0.7751, 0.9496], ["La", 0.4963, 0.8937, 0.6927], ["La", 0.0199, 0.9296, 0.6899], ["O", 0.685, 0.3736, 0.6136], ["Mg", 0.1127, 0.2565, 0.8802], ["O", 0.1893, 0.4499, 0.6652], ["O", 0.8752, 0.6748, 0.9608], ["La", 0.3328, 0.5016, 0.8289], ["N", 0.4024, 0.5778, 0.9672], ["La", 0.8827, 0.5656, 0.6385], ["La", 0.3955, 0.3255, 0.6351], ["O", 0.4523, 0.0655, 0.785], ["O", 0.5939, 0.3397, 0.8462], ["N", 0.5795, 0.5828, 0.9033], ["La", 0.1478, 0.4671, 0.936], ["O", 0.9854, 0.1108, 0.8535], ["O", 0.8982, 0.7741, 0.9012], ["La", 0.8587, 0.2443, 0.707], ["O", 0.4434, 0.933, 0.9642], ["O", 0.5531, 0.7628, 0.6596], ["La", 0.7139, 0.8018, 0.6246], ["O", 0.7704, 0.0162, 0.7779], ["O", 0.7406, 0.2182, 0.92], ["N", 0.4806, 0.0805, 0.6679], ["La", 0.7078, 0.1259, 0.8756], ["O", 0.5731, 0.3725, 0.7498], ["La", 0.2709, 0.1905, 0.7673], ["O", 0.3025, 0.7641, 0.6653], ["La", 0.5338, 0.5738, 0.7626], ["O", 0.2971, 0.3852, 0.7428], ["La", 0.3866, 0.907, 0.8268], ["Mg", 0.4056, 0.2445, 0.8612], ["La", 0.8241, 0.5498, 0.7472], ["O", 0.7833, 0.4218, 0.7056], ["O", 0.6352, 0.994, 0.8344], ["La", 0.8583, 0.097, 0.9383], ["O", 0.4719, 0.4093, 0.6835], ["O", 0.308, 0.349, 0.8682], ["La", 0.2125, 0.3142, 0.6982], ["O", 0.851, 0.7417, 0.7185], ["O", 0.0708, 0.4028, 0.8897], ["La", 0.398, 0.3825, 0.9188], ["O", 0.1125, 0.4296, 0.8006], ["O", 0.1661, 0.8342, 0.8005], ["O", 0.9871, 0.9946, 0.9605], ["N", 0.2956, 0.6885, 0.8496], ["O", 0.6296, 0.1003, 0.7224], ["La", 0.5027, 0.1254, 0.9373], ["La", 0.1321, 0.6417, 0.6972], ["La", 0.7348, 0.7358, 0.9345], ["O", 0.6004, 0.7774, 0.7264], ["Mg", 0.1585, 0.0706, 0.9383], ["O", 0.8266, 0.2712, 0.6609], ["O", 0.4816, 0.9809, 0.8871], ["O", 0.1905, 0.9255, 0.9209], ["Mg", 0.3125, 0.9994, 0.8895], ["O", 0.3294, 0.6767, 0.9178], ["La", 0.6849, 0.8217, 0.8148], ["O", 0.4174, 0.2033, 0.9007], ["La", 0.5375, 0.9318, 0.7598], ["O", 0.5561, 0.6469, 0.8455], ["La", 0.5907, 0.3024, 0.7995], ["N", 0.341, 0.8286, 0.5991], ["O", 0.2037, 0.1296, 0.6655], ["La", 0.5483, 0.2609, 0.7055], ["N", 0.314, 0.7877, 0.7294], ["La", 0.0746, 0.9537, 0.8266], ["O", 0.0061, 0.5652, 0.9269], ["O", 0.2121, 0.3387, 0.61], ["La", 0.3296, 0.6247, 0.6339], ["La", 0.0175, 0.5847, 0.8083], ["O", 0.3323, 0.1822, 0.9598], ["O", 0.8038, 0.1003, 0.6102], ["La", 0.1051, 0.6163, 0.8806], ["La", 0.4948, 0.7533, 0.883], ["O", 0.0826, 0.428, 0.719], ["Mg", 0.189, 0.8421, 0.7568], ["N", 0.0298, 0.5081, 0.6147], ["N", 0.514, 0.5777, 0.6133], ["Mg", 0.0178, 0.7513, 0.9302], ["O", 0.9319, 0.5749, 0.8504], ["N", 0.7486, 0.9586, 0.9001], ["O", 0.2883, 0.0383, 0.8511], ["N", 0.7666, 0.7107, 0.7788], ["La", 0.0084, 0.2988, 0.6328], ["La", 0.6293, 0.1576, 0.631], ["Mg", 0.882, 0.9247, 0.8778], ["O", 0.1433, 0.9813, 0.7398], ["O", 0.6666, 0.8772, 0.9611], ["O", 0.9771, 0.112, 0.7071], ["La", 0.2198, 0.5518, 0.7578], ["La", 0.7212, 0.5822, 0.865], ["N", 0.0593, 0.0902, 0.791], ["Mg", 0.8276, 0.4, 0.9417], ["N", 0.4491, 0.7035, 0.7869]]}, "structure_after_r2scan": {"lattice_angstrom": [[9.567, 5.524, 0.0], [-9.567, 5.524, 0.0], [0.0, 0.0, 49.029]], "sites_fractional": [["Ga", 0.0085, 0.5005, 0.5766], ["Ga", 0.1917, 0.8331, 0.5728], ["Ga", 0.0125, 0.0021, 0.5652], ["Ga", 0.1729, 0.3333, 0.5721], ["Ga", 0.3352, 0.6824, 0.5714], ["Ga", 0.3448, 0.1656, 0.5759], ["Ga", 0.4995, 0.5129, 0.5767], ["Ga", 0.6704, 0.8322, 0.5612], ["Ga", 0.4801, 0.9824, 0.5736], ["Ga", 0.6677, 0.3467, 0.5747], ["Ga", 0.8431, 0.6697, 0.5723], ["Ga", 0.8263, 0.1578, 0.5738], ["N", 0.162, 0.6604, 0.5573], ["N", 0.3353, 0.0043, 0.5569], ["N", 0.1774, 0.1687, 0.5587], ["N", 0.3332, 0.5088, 0.5599], ["N", 0.5081, 0.8371, 0.5564], ["N", 0.5012, 0.3444, 0.5609], ["N", 0.6734, 0.6663, 0.5585], ["N", 0.8413, 0.0004, 0.5583], ["N", 0.6584, 0.1634, 0.5629], ["N", 0.8405, 0.5016, 0.5602], ["N", 0.0146, 0.835, 0.56], ["N", 0.9969, 0.3255, 0.5611], ["Ga", 0.1647, 0.665, 0.5189], ["Ga", 0.333, 0.0011, 0.5187], ["Ga", 0.1715, 0.1696, 0.519], ["Ga", 0.3339, 0.5017, 0.5202], ["Ga", 0.4975, 0.8339, 0.5173], ["Ga", 0.4998, 0.3346, 0.5211], ["Ga", 0.6664, 0.6616, 0.5186], ["Ga", 0.836, 0.0035, 0.5175], ["Ga", 0.6637, 0.1664, 0.5213], ["Ga", 0.835, 0.4989, 0.5205], ["Ga", 0.0026, 0.8312, 0.5193], ["Ga", 0.0001, 0.3339, 0.5208], ["N", 0.0, 0.5, 0.5062], ["N", 0.1667, 0.8333, 0.5062], ["N", 0.0, 0.0, 0.5062], ["N", 0.1667, 0.3333, 0.5062], ["N", 0.3333, 0.6667, 0.5062], ["N", 0.3333, 0.1667, 0.5062], ["N", 0.5, 0.5, 0.5062], ["N", 0.6667, 0.8333, 0.5062], ["N", 0.5, 0.0, 0.5062], ["N", 0.6667, 0.3333, 0.5062], ["N", 0.8333, 0.6667, 0.5062], ["N", 0.8333, 0.1667, 0.5062], ["Ga", 0.0, 0.5, 0.4663], ["Ga", 0.1667, 0.8333, 0.4663], ["Ga", 0.0, 0.0, 0.4663], ["Ga", 0.1667, 0.3333, 0.4663], ["Ga", 0.3333, 0.6667, 0.4663], ["Ga", 0.3333, 0.1667, 0.4663], ["Ga", 0.5, 0.5, 0.4663], ["Ga", 0.6667, 0.8333, 0.4663], ["Ga", 0.5, 0.0, 0.4663], ["Ga", 0.6667, 0.3333, 0.4663], ["Ga", 0.8333, 0.6667, 0.4663], ["Ga", 0.8333, 0.1667, 0.4663], ["N", 0.1667, 0.6667, 0.4533], ["N", 0.3333, 1.0, 0.4533], ["N", 0.1667, 0.1667, 0.4533], ["N", 0.3333, 0.5, 0.4533], ["N", 0.5, 0.8333, 0.4533], ["N", 0.5, 0.3333, 0.4533], ["N", 0.6667, 0.6667, 0.4533], ["N", 0.8333, 1.0, 0.4533], ["N", 0.6667, 0.1667, 0.4533], ["N", 0.8333, 0.5, 0.4533], ["N", 0.0, 0.8333, 0.4533], ["N", 1.0, 0.3333, 0.4533], ["Ga", 0.1667, 0.6667, 0.4134], ["Ga", 0.3333, 1.0, 0.4134], ["Ga", 0.1667, 0.1667, 0.4134], ["Ga", 0.3333, 0.5, 0.4134], ["Ga", 0.5, 0.8333, 0.4134], ["Ga", 0.5, 0.3333, 0.4134], ["Ga", 0.6667, 0.6667, 0.4134], ["Ga", 0.8333, 1.0, 0.4134], ["Ga", 0.6667, 0.1667, 0.4134], ["Ga", 0.8333, 0.5, 0.4134], ["Ga", 0.0, 0.8333, 0.4134], ["Ga", 1.0, 0.3333, 0.4134], ["N", 0.0, 0.5, 0.4003], ["N", 0.1667, 0.8333, 0.4003], ["N", 0.0, 0.0, 0.4003], ["N", 0.1667, 0.3333, 0.4003], ["N", 0.3333, 0.6667, 0.4003], ["N", 0.3333, 0.1667, 0.4003], ["N", 0.5, 0.5, 0.4003], ["N", 0.6667, 0.8333, 0.4003], ["N", 0.5, 0.0, 0.4003], ["N", 0.6667, 0.3333, 0.4003], ["N", 0.8333, 0.6667, 0.4003], ["N", 0.8333, 0.1667, 0.4003], ["Ga", 0.0, 0.5, 0.3604], ["Ga", 0.1667, 0.8333, 0.3604], ["Ga", 0.0, 0.0, 0.3604], ["Ga", 0.1667, 0.3333, 0.3604], ["Ga", 0.3333, 0.6667, 0.3604], ["Ga", 0.3333, 0.1667, 0.3604], ["Ga", 0.5, 0.5, 0.3604], ["Ga", 0.6667, 0.8333, 0.3604], ["Ga", 0.5, 0.0, 0.3604], ["Ga", 0.6667, 0.3333, 0.3604], ["Ga", 0.8333, 0.6667, 0.3604], ["Ga", 0.8333, 0.1667, 0.3604], ["N", 0.1667, 0.6667, 0.3473], ["N", 0.3333, 1.0, 0.3473], ["N", 0.1667, 0.1667, 0.3473], ["N", 0.3333, 0.5, 0.3473], ["N", 0.5, 0.8333, 0.3473], ["N", 0.5, 0.3333, 0.3473], ["N", 0.6667, 0.6667, 0.3473], ["N", 0.8333, 1.0, 0.3473], ["N", 0.6667, 0.1667, 0.3473], ["N", 0.8333, 0.5, 0.3473], ["N", 0.0, 0.8333, 0.3473], ["N", 1.0, 0.3333, 0.3473], ["H", 0.3333, 1.0, 0.3265], ["H", 0.1667, 0.1667, 0.3265], ["H", 0.3333, 0.5, 0.3265], ["H", 0.5, 0.8333, 0.3265], ["H", 0.6667, 0.6667, 0.3265], ["H", 0.6667, 0.1667, 0.3265], ["H", 0.8333, 0.5, 0.3265], ["H", 0.0, 0.8333, 0.3265], ["H", 1.0, 0.3333, 0.3265], ["Ga", 0.985, 0.4756, 0.9982], ["Ga", 0.1665, 0.8307, 0.0049], ["Ga", 0.9922, 0.9972, 0.998], ["Ga", 0.1617, 0.3296, 0.0089], ["Ga", 0.3377, 0.6489, 0.9994], ["Ga", 0.3298, 0.173, 0.9975], ["Ga", 0.4846, 0.5115, 0.9973], ["Ga", 0.6659, 0.8417, 0.9991], ["Ga", 0.4914, 0.9878, 0.9998], ["Ga", 0.6561, 0.3355, 0.998], ["Ga", 0.8352, 0.664, 0.9981], ["Ga", 0.8403, 0.1892, 0.9999], ["N", 0.1629, 0.6568, 0.009], ["N", 0.3306, 0.0032, 0.0126], ["N", 0.1604, 0.1603, 0.0128], ["N", 0.3253, 0.4911, 0.0181], ["N", 0.494, 0.8256, 0.014], ["N", 0.4928, 0.3417, 0.0115], ["N", 0.6677, 0.6706, 0.0108], ["N", 0.8327, 0.0104, 0.012], ["N", 0.6582, 0.1649, 0.0115], ["N", 0.8299, 0.4957, 0.0123], ["N", 0.9993, 0.8332, 0.0128], ["N", 0.0015, 0.3341, 0.0184], ["Ga", 0.1661, 0.6627, 0.0521], ["Ga", 0.3347, 0.0023, 0.0529], ["Ga", 0.1662, 0.1637, 0.0532], ["Ga", 0.3345, 0.5004, 0.0558], ["Ga", 0.5, 0.8326, 0.053], ["Ga", 0.4992, 0.3356, 0.0515], ["Ga", 0.6664, 0.6669, 0.0514], ["Ga", 0.8331, 0.002, 0.052], ["Ga", 0.6655, 0.1668, 0.0519], ["Ga", 0.8324, 0.4992, 0.0521], ["Ga", 0.9981, 0.8331, 0.0529], ["Ga", 0.999, 0.3332, 0.0561], ["N", 0.0, 0.5, 0.066], ["N", 0.1667, 0.8333, 0.066], ["N", 0.0, 0.0, 0.066], ["N", 0.1667, 0.3333, 0.066], ["N", 0.3333, 0.6667, 0.066], ["N", 0.3333, 0.1667, 0.066], ["N", 0.5, 0.5, 0.066], ["N", 0.6667, 0.8333, 0.066], ["N", 0.5, 0.0, 0.066], ["N", 0.6667, 0.3333, 0.066], ["N", 0.8333, 0.6667, 0.066], ["N", 0.8333, 0.1667, 0.066], ["Ga", 0.0, 0.5, 0.1059], ["Ga", 0.1667, 0.8333, 0.1059], ["Ga", 0.0, 0.0, 0.1059], ["Ga", 0.1667, 0.3333, 0.1059], ["Ga", 0.3333, 0.6667, 0.1059], ["Ga", 0.3333, 0.1667, 0.1059], ["Ga", 0.5, 0.5, 0.1059], ["Ga", 0.6667, 0.8333, 0.1059], ["Ga", 0.5, 0.0, 0.1059], ["Ga", 0.6667, 0.3333, 0.1059], ["Ga", 0.8333, 0.6667, 0.1059], ["Ga", 0.8333, 0.1667, 0.1059], ["N", 0.1667, 0.6667, 0.119], ["N", 0.3333, 1.0, 0.119], ["N", 0.1667, 0.1667, 0.119], ["N", 0.3333, 0.5, 0.119], ["N", 0.5, 0.8333, 0.119], ["N", 0.5, 0.3333, 0.119], ["N", 0.6667, 0.6667, 0.119], ["N", 0.8333, 1.0, 0.119], ["N", 0.6667, 0.1667, 0.119], ["N", 0.8333, 0.5, 0.119], ["N", 0.0, 0.8333, 0.119], ["N", 1.0, 0.3333, 0.119], ["Ga", 0.1667, 0.6667, 0.1589], ["Ga", 0.3333, 1.0, 0.1589], ["Ga", 0.1667, 0.1667, 0.1589], ["Ga", 0.3333, 0.5, 0.1589], ["Ga", 0.5, 0.8333, 0.1589], ["Ga", 0.5, 0.3333, 0.1589], ["Ga", 0.6667, 0.6667, 0.1589], ["Ga", 0.8333, 1.0, 0.1589], ["Ga", 0.6667, 0.1667, 0.1589], ["Ga", 0.8333, 0.5, 0.1589], ["Ga", 0.0, 0.8333, 0.1589], ["Ga", 1.0, 0.3333, 0.1589], ["N", 0.0, 0.5, 0.172], ["N", 0.1667, 0.8333, 0.172], ["N", 0.0, 0.0, 0.172], ["N", 0.1667, 0.3333, 0.172], ["N", 0.3333, 0.6667, 0.172], ["N", 0.3333, 0.1667, 0.172], ["N", 0.5, 0.5, 0.172], ["N", 0.6667, 0.8333, 0.172], ["N", 0.5, 0.0, 0.172], ["N", 0.6667, 0.3333, 0.172], ["N", 0.8333, 0.6667, 0.172], ["N", 0.8333, 0.1667, 0.172], ["Ga", 0.0, 0.5, 0.2119], ["Ga", 0.1667, 0.8333, 0.2119], ["Ga", 0.0, 0.0, 0.2119], ["Ga", 0.1667, 0.3333, 0.2119], ["Ga", 0.3333, 0.6667, 0.2119], ["Ga", 0.3333, 0.1667, 0.2119], ["Ga", 0.5, 0.5, 0.2119], ["Ga", 0.6667, 0.8333, 0.2119], ["Ga", 0.5, 0.0, 0.2119], ["Ga", 0.6667, 0.3333, 0.2119], ["Ga", 0.8333, 0.6667, 0.2119], ["Ga", 0.8333, 0.1667, 0.2119], ["N", 0.1667, 0.6667, 0.2249], ["N", 0.3333, 1.0, 0.2249], ["N", 0.1667, 0.1667, 0.2249], ["N", 0.3333, 0.5, 0.2249], ["N", 0.5, 0.8333, 0.2249], ["N", 0.5, 0.3333, 0.2249], ["N", 0.6667, 0.6667, 0.2249], ["N", 0.8333, 1.0, 0.2249], ["N", 0.6667, 0.1667, 0.2249], ["N", 0.8333, 0.5, 0.2249], ["N", 0.0, 0.8333, 0.2249], ["N", 1.0, 0.3333, 0.2249], ["H", 0.3333, 1.0, 0.2458], ["H", 0.1667, 0.1667, 0.2458], ["H", 0.3333, 0.5, 0.2458], ["H", 0.5, 0.8333, 0.2458], ["H", 0.6667, 0.6667, 0.2458], ["H", 0.6667, 0.1667, 0.2458], ["H", 0.8333, 0.5, 0.2458], ["H", 0.0, 0.8333, 0.2458], ["H", 1.0, 0.3333, 0.2458], ["O", 0.7919, 0.3912, 0.7889], ["O", 0.0993, 0.213, 0.9212], ["O", 0.7974, 0.7524, 0.6618], ["La", 0.2722, 0.953, 0.6467], ["O", 0.8181, 0.806, 0.8458], ["O", 0.8526, 0.7065, 0.6085], ["O", 0.035, 0.6324, 0.7575], ["N", 0.9229, 0.3281, 0.9685], ["N", 0.3756, 0.1383, 0.6123], ["O", 0.6384, 0.3356, 0.961], ["La", 0.6281, 0.631, 0.6934], ["La", 0.9052, 0.1711, 0.808], ["O", 0.3844, 0.3599, 0.8004], ["O", 0.0559, 0.7768, 0.6674], ["La", 0.8581, 0.8887, 0.7553], ["Mg", 0.4539, 0.7735, 0.9496], ["La", 0.4907, 0.8773, 0.6955], ["La", 0.9938, 0.9261, 0.6893], ["O", 0.6881, 0.3825, 0.612], ["Mg", 0.086, 0.2498, 0.8806], ["O", 0.217, 0.4177, 0.6585], ["O", 0.8641, 0.6722, 0.9616], ["La", 0.3009, 0.491, 0.8287], ["N", 0.405, 0.5791, 0.9678], ["La", 0.8842, 0.5629, 0.6391], ["La", 0.3737, 0.3272, 0.6369], ["O", 0.406, 0.0505, 0.7847], ["O", 0.5684, 0.3288, 0.8472], ["N", 0.5646, 0.5744, 0.9037], ["La", 0.1266, 0.4591, 0.9349], ["O", 0.9492, 0.1039, 0.8559], ["O", 0.8901, 0.7816, 0.9026], ["La", 0.8318, 0.2524, 0.7025], ["O", 0.4391, 0.9332, 0.9642], ["O", 0.5441, 0.7506, 0.6615], ["La", 0.6989, 0.7839, 0.626], ["O", 0.7429, 0.996, 0.7783], ["O", 0.723, 0.2138, 0.9196], ["N", 0.4939, 0.0752, 0.6694], ["La", 0.6878, 0.1156, 0.875], ["O", 0.5404, 0.3557, 0.7523], ["La", 0.2388, 0.1766, 0.7699], ["O", 0.2853, 0.7486, 0.6706], ["La", 0.5027, 0.5555, 0.7628], ["O", 0.2599, 0.3696, 0.7447], ["La", 0.358, 0.9017, 0.8293], ["Mg", 0.3782, 0.2376, 0.8614], ["La", 0.7941, 0.5271, 0.7487], ["O", 0.7326, 0.4008, 0.7069], ["O", 0.6116, 0.9922, 0.8326], ["La", 0.8397, 0.0887, 0.9376], ["O", 0.4507, 0.392, 0.6856], ["O", 0.2828, 0.3435, 0.8697], ["La", 0.1941, 0.3074, 0.6988], ["O", 0.8456, 0.7267, 0.719], ["O", 0.047, 0.399, 0.8901], ["La", 0.3777, 0.3837, 0.9181], ["O", 0.0832, 0.4157, 0.8009], ["O", 0.1373, 0.8216, 0.8025], ["O", 0.9767, 0.9914, 0.9611], ["N", 0.2652, 0.683, 0.8507], ["O", 0.6172, 0.09, 0.7248], ["La", 0.4859, 0.1241, 0.9367], ["La", 0.1113, 0.6712, 0.704], ["La", 0.7192, 0.7274, 0.9346], ["O", 0.5849, 0.7528, 0.7268], ["Mg", 0.1449, 0.0703, 0.9384], ["O", 0.8318, 0.3197, 0.6568], ["O", 0.456, 0.973, 0.8851], ["O", 0.1814, 0.9238, 0.9232], ["Mg", 0.2903, 0.9948, 0.8901], ["O", 0.3182, 0.6664, 0.9196], ["La", 0.6514, 0.806, 0.8151], ["O", 0.3939, 0.1975, 0.9013], ["La", 0.5139, 0.9322, 0.7625], ["O", 0.5241, 0.6336, 0.8463], ["La", 0.5609, 0.2871, 0.8006], ["N", 0.3427, 0.8286, 0.5993], ["O", 0.2095, 0.1083, 0.6709], ["La", 0.5016, 0.2264, 0.7084], ["N", 0.3045, 0.7955, 0.7331], ["La", 0.0409, 0.9341, 0.8283], ["O", 0.9908, 0.5628, 0.9281], ["O", 0.1858, 0.3011, 0.608], ["La", 0.3199, 0.6324, 0.636], ["La", 0.9915, 0.572, 0.8086], ["O", 0.3194, 0.1809, 0.9604], ["O", 0.798, 0.1028, 0.6103], ["La", 0.0773, 0.6134, 0.8808], ["La", 0.4691, 0.7452, 0.8829], ["O", 0.0649, 0.4372, 0.714], ["Mg", 0.1745, 0.8454, 0.7607], ["N", 0.0423, 0.5124, 0.6146], ["N", 0.4972, 0.5699, 0.6129], ["Mg", 0.0062, 0.7522, 0.9316], ["O", 0.9093, 0.5795, 0.8505], ["N", 0.7158, 0.9436, 0.9013], ["O", 0.2568, 0.03, 0.8525], ["N", 0.7368, 0.6873, 0.7795], ["La", 0.0039, 0.2925, 0.6337], ["La", 0.6262, 0.1673, 0.6309], ["Mg", 0.8554, 0.9182, 0.8789], ["O", 0.1177, 0.9731, 0.7398], ["O", 0.6601, 0.8744, 0.9623], ["O", 0.9575, 0.1314, 0.6911], ["La", 0.196, 0.5432, 0.7584], ["La", 0.6913, 0.5703, 0.864], ["N", 0.0251, 0.0677, 0.7933], ["Mg", 0.8135, 0.3926, 0.9417], ["N", 0.4143, 0.6792, 0.788]]}, "definitions": "The barrier for holes is the channel's valence edge less the insulator's, and that for electrons is the insulator's conduction edge less the channel's. By our own rule, the glass's valence edge passes over one filled level for every 20 anions, which in oxides usually puts it 0.2 to 0.7 eV under the highest, and with nitrogen can put it further. Its conduction edge passes over up to as many empty levels that are spread over fewer than ten atoms.", "run_times": ["r²SCAN and HSE06 on the channel's crystal (4 atoms): 11 s on 16 vCPUs (Intel Xeon).", "melt, quench and vibrations of the glass with PET-MAD, 6 runs (91 atoms): 867 to 961 s each on 4 vCPUs (Intel Xeon).", "r²SCAN relaxation of the glass in the DFT code, 6 runs (91 atoms): 264 to 582 s each on 16 vCPUs (Intel Xeon).", "levels of the glass in the DFT code, once with HSE06 and twice with dielectric-dependent PBE0, 6 runs (91 atoms): 442 to 531 s each on 16 vCPUs (Intel Xeon).", "melt and quench of the insulator on the channel with PET-MAD, 10 runs (278 atoms): 821 to 1,419 s each on 16 vCPUs (AMD EPYC, Intel Xeon).", "r²SCAN relaxation of the stack in the DFT code, 10 runs (368 atoms): 492 to 2,160 s each on 16 vCPUs (Intel Xeon)."]}